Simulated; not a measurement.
{"title": "First ligand exchange, on α-cristobalite SiO₂(101) with 4.9 single silanols per nm²: Mn(EtCp)₂ binds at O–H and loses EtCp as EtCpH", "sort": "first ligand exchange", "process": "Steps of this sort occur in a precursor's half-cycle of atomic layer deposition. These molecules and this surface are one of many combinations that were calculated for comparison, and need not be a working process.", "equation": "O–H* + Mn(EtCp)₂ → O–Mn(EtCp)* + EtCpH", "notation": "A star marks what is bound to the surface. EtCp is ethylcyclopentadienyl.", "surface": "α-cristobalite SiO₂(101) with 4.9 single silanols per nm²", "molecules": ["Mn(EtCp)₂, bis(ethylcyclopentadienyl)manganese", "EtCpH, 1-ethylcyclopentadiene"], "series": [{"series": "on several surfaces: Mn(EtCp)₂ binds at X–H and loses EtCp as EtCpH", "what_changes": "the surface", "here": "α-cristobalite SiO₂(101) with 4.9 single silanols per nm²"}, {"series": "on α-cristobalite SiO₂(101) with 4.9 single silanols per nm²: M(EtCp)₂ binds at O–H and loses EtCp as EtCpH", "what_changes": "the central atom M", "here": "Mn"}, {"series": "on α-cristobalite SiO₂(101) with 4.9 single silanols per nm²: MnL₂ binds at O–H and loses L as HL", "what_changes": "the ligand L", "here": "EtCp"}], "method": {"slab": "The slab was cut from the bulk crystal, with two sheets of tetrahedra. Its lowest layers are held at the bulk's places, and their cut bonds are capped with H. Its top was annealed with the learned potential PET-MAD-S 1.6, and r²SCAN+rVV10 then chose among several forms. The cell has r²SCAN+rVV10's own lattice constants. For this record DFT relaxed all but the 40 held atoms of the slab's 112 (Si₃₂H₁₆O₆₄), in a periodic cell of 12.86 by 12.86 Å at 99° (1.63 nm²) that is 25 Å high.", "dft": "Plane-wave PAW DFT in our DFT code, with a cutoff of 540 eV (around which the plane waves fade out), the Γ point alone, Gaussian smearing of 0.01 eV and a dipole correction. Each gas is one molecule in a box, at the same cutoff. Structures were converged on r²SCAN+rVV10's own forces, to 0.03 eV/Å unless a doubt says otherwise, by our optimiser, in which a learned potential only chooses the next point. Each energy is then a single point with a search for lower electronic states, magnetic ones included. The values in HSE06-D3(BJ), rev-vdW-DF2, RPBE and ωB97M-V are such single points on r²SCAN+rVV10's structures, and not those methods' own minima or saddles. RPBE has no dispersion term, so can put a state that dispersion binds, as it does a large adsorbed molecule, far too high.", "search": "Paths were searched with the potential PET-MAD (PET-MAD-S 1.6, learned from r²SCAN without spin), with D3(BJ) added. From 16 choices of reacting atoms it relaxed 258 poses with the bonds half made, tried to climb from 33 of them to saddles, and drove the bonds from 20 other starts, and found 21 paths, repeats included. The choices were of these sorts: at an OH bonded to one Si, with that group's own hydrogen; at an OH bonded to one Si, with the proton of a neighbour, an OH bonded to one Si; at an OH bonded to one Si, with that group's own hydrogen, from a start that also touches an OH bonded to one Si. A second learned potential made 191 further searches for saddles and relaxed 200 poses of the adsorbed gas. The path that is given began as the second potential's proposal. 6 of the lowest paths were then tried in DFT. The record gives one that runs downhill from the gas if there is one, and otherwise the lowest, preferring those without side reactions. Each saddle has a negative curvature in DFT, and was followed down on both sides. A lower path, or another reaction altogether, may exist. Any barrier between the gas and the path's start wasn't searched for in DFT.", "zero_point_terms": "They are harmonic, from the vibrations of 19 atoms at and around the reacting bonds, with all the others held. Each is for r²SCAN+rVV10's own states, and needn't suit a method whose value is between others. None is given for a value whose free molecule isn't wholly among those atoms."}, "known_errors": ["This sort of step missed our check against measurements. Against 4 measured apparent activation energies, of silanes with silica's OH and of water with Al–CH₃, with zero-point terms added, r²SCAN+rVV10 was off by 0.27 eV on average (31% of their mean size), and too low in 2. On the same structures the error was 0.26 eV (30%) in HSE06-D3(BJ), 0.28 eV (33%) in rev-vdW-DF2, 0.48 eV (56%) in RPBE. Of 5 differences over 0.3 eV between those cases, r²SCAN+rVV10 had the right sign in 3, and was off by 0.45 eV (55%) on average. One reference was measured in supercritical CO₂, and one is our slope through two measured rates. No barrier of a metal precursor, or on a nitride, was checked. As a rough test of energies, one molecule's ligand exchanges in r²SCAN+rVV10 released this share of a whole cycle's measured heat, which includes the film's condensation: 72% for Al₂O₃.", "In 97 random steps of this kind, searched with one potential, a second search with twice the tries found a path more than 0.1 eV lower, or one with no barrier, in 16, where barriers averaged 0.9 eV. Three slower ones hadn't ended, and neither search can find a mechanism that wasn't among its routes.", "On our structures, mostly of non-metals, VASP's single points repeated 133 of r²SCAN+rVV10's barriers to 0.008 eV on average (1% of their mean size), and 159 reaction energies to 0.012 eV (1%). A finer k-mesh moved such values by under 0.01 eV on average (under 1%), and by 0.17 eV at most.", "Energies are electronic ones, extrapolated to no smearing, with no zero-point, thermal or entropy terms and no spin–orbit coupling. They hold for this slab and coverage, and the slab's size wasn't varied for this case."], "doubts": ["Some of these results are doubtful; see the notes after them."], "reacting_bonds": {"site_and_mechanism": "at an OH bonded to one Si, with that group's own hydrogen, from a start that also touches an OH bonded to one Si (as the search began, since a pair that it drew together doesn't meet on the path)", "bonds_to_form": ["H109–C114", "Mn113–O105"], "bonds_to_break": ["O105–H109"], "pairs_that_the_search_drew_together": ["Mn113–O98"], "bonds_free_to_break_or_stay": ["Mn113–C114", "Mn113–C115", "Mn113–C118", "Mn113–C119", "Mn113–C120"]}, "outcome": "One saddle was found on the path. The path's largest rise is from the path's end to the products apart.", "values": [{"quantity": "barrier", "definition": "The energy of the saddle less that of the adsorbed complex. The path itself starts 0.41 eV above the latter, and no barrier between those two was calculated.", "eV": null}, {"quantity": "saddle's energy from the gas", "definition": "The energy of the saddle less that of the reactants apart. It's negative where the saddle lies below the gas's level.", "eV": {"r²SCAN+rVV10": -0.68, "HSE06-D3(BJ)": -0.78, "rev-vdW-DF2": -0.53, "RPBE": 0.92, "ωB97M-V": -0.5}, "agreement": "The slab's 4 methods with dispersion agree on the sign, and span 0.28 eV, or 41% of r²SCAN+rVV10's value. RPBE, without dispersion, has the opposite sign to r²SCAN+rVV10."}, {"quantity": "reverse barrier", "definition": "The energy of the saddle less that of the path's end.", "eV": {"r²SCAN+rVV10": 0.68, "HSE06-D3(BJ)": 0.69, "rev-vdW-DF2": 0.68, "RPBE": 0.73, "ωB97M-V": 0.89}, "agreement": "The slab's 4 methods with dispersion span 0.21 eV, or 31% of r²SCAN+rVV10's value.", "zero_point_term_to_add_eV": {"r²SCAN+rVV10": -0.13}}, {"quantity": "largest rise", "definition": "Each method's own largest rise from one state to a later one, between the reactants and the products, among the states that it calculated. In r²SCAN+rVV10 it's from the path's end to the products apart.", "eV": null}, {"quantity": "adsorption energy", "definition": "The energy of the adsorbed complex less that of the reactants apart. It's negative where the gas binds, before it reacts. Only places near the reacting sites were searched.", "eV": null}, {"quantity": "reaction energy", "definition": "The energy of the products apart less that of the reactants apart. It's negative where the step releases energy. The surface after was relaxed from this path's end, and may not be in its lowest form.", "eV": {"r²SCAN+rVV10": -0.24, "HSE06-D3(BJ)": -0.38, "rev-vdW-DF2": -0.27, "RPBE": -0.12, "ωB97M-V": -0.18}, "agreement": "The slab's 4 methods with dispersion agree on the sign, and span 0.20 eV, or 83% of r²SCAN+rVV10's value. RPBE, without dispersion, has the same sign as r²SCAN+rVV10."}, {"quantity": "reaction energy to the lowest product found", "definition": "The same equation's energy, to the lowest product of a separate search over sites and conformers, which a learned potential proposed and DFT relaxed. No path to that product was calculated. This case's series take this value. Its route or site, before it relaxed: at an OH bonded to one Si, with that group's own hydrogen, from a start that also touches an OH bonded to one Si. In it O98 is bonded to Si74 and Mn113; O105 is bonded to H109 and Si81; Mn113 is bonded to O98, C135, C136, C134, C130 and C131.", "eV": {"r²SCAN+rVV10": -0.76, "HSE06-D3(BJ)": -0.92, "rev-vdW-DF2": -0.69, "RPBE": -0.3, "ωB97M-V": -0.81}, "agreement": "The slab's 4 methods with dispersion agree on the sign, and span 0.23 eV, or 30% of r²SCAN+rVV10's value. RPBE, without dispersion, has the same sign as r²SCAN+rVV10."}, {"quantity": "reaction energy before anything leaves", "definition": "The energy of the path's end less that of the reactants apart.", "eV": {"r²SCAN+rVV10": -1.36, "HSE06-D3(BJ)": -1.47, "rev-vdW-DF2": -1.21, "RPBE": 0.18, "ωB97M-V": -1.39}, "agreement": "The slab's 4 methods with dispersion agree on the sign, and span 0.26 eV, or 19% of r²SCAN+rVV10's value. RPBE, without dispersion, has the opposite sign to r²SCAN+rVV10."}, {"quantity": "desorption energy of what leaves", "definition": "The energy of the products apart less that of the path's end. It includes the surface's relaxation afterwards, and no barrier to it was searched for.", "eV": {"r²SCAN+rVV10": 1.12, "HSE06-D3(BJ)": 1.09, "rev-vdW-DF2": 0.94, "RPBE": -0.31, "ωB97M-V": 1.21}, "agreement": "The slab's 4 methods with dispersion agree on the sign, and span 0.27 eV, or 24% of r²SCAN+rVV10's value. RPBE, without dispersion, has the opposite sign to r²SCAN+rVV10."}], "rate_constants": {"about": "log₁₀ of rates in s⁻¹ over one saddle at one site, by harmonic transition-state theory. Each takes its method's energies, and r²SCAN+rVV10's quantum vibrations of the atoms that the zero-point terms cover, with those under 50 cm⁻¹ raised to that. The spread is that of the methods with dispersion. It isn't the whole error, since tunnelling, other paths, anharmonic motion and the other atoms' entropy are left out. None is given where a barrier is too low for the theory, or from a molecule that the method binds by under 3kT. They haven't been checked against measurements, and aren't rates of growth or etching.", "tables": [{"of": "Backwards from the path's end over the saddle. The molecule can desorb instead, so this doesn't rank gases by how readily they react.", "rates": [{"celsius": 100, "log10_per_second": {"r²SCAN+rVV10": 5.0, "HSE06-D3(BJ)": 4.9, "rev-vdW-DF2": 5.0, "RPBE": null, "ωB97M-V": 2.2}, "spread_in_decades": 2.8}, {"celsius": 200, "log10_per_second": {"r²SCAN+rVV10": 6.6, "HSE06-D3(BJ)": 6.5, "rev-vdW-DF2": 6.6, "RPBE": null, "ωB97M-V": 4.3}, "spread_in_decades": 2.3}, {"celsius": 300, "log10_per_second": {"r²SCAN+rVV10": 7.6, "HSE06-D3(BJ)": 7.5, "rev-vdW-DF2": 7.6, "RPBE": null, "ωB97M-V": 5.8}, "spread_in_decades": 1.8}, {"celsius": 400, "log10_per_second": {"r²SCAN+rVV10": 8.3, "HSE06-D3(BJ)": 8.3, "rev-vdW-DF2": 8.3, "RPBE": null, "ωB97M-V": 6.8}, "spread_in_decades": 1.5}]}]}, "notes": ["HSE06-D3(BJ)'s values are less sure, since the program warned of the arriving gas, the saddle and the path's end (dispersion reference change)."], "states": {"about": "All of these are r²SCAN+rVV10's, unless a key names another method. An atom's number is its place in the cell, and a bonded neighbour is any atom within about 1.3 times the sum of the covalent radii, which at a saddle can be a mere contact. Energies count from the surface before the step, with any arriving gas far away. An imaginary wavenumber is from DFT's curvature along a direction that the optimiser's model gave, so its size is a lower limit. Stiff vibrations are the harmonic ones above 1300 cm⁻¹, of the atoms around the reacting bonds alone. Atoms' moments are Hirshfeld's. A slab's gap and edges are those of the whole thin slab at its k-points, surface states and underside included, so they aren't the material's own. Where a molecule has no bound empty level, its LUMO is a state of its box. The dipole is the whole cell's, and is positive where its positive end is on top.", "in_order": [{"state": "the surface before the step", "is": "a minimum", "lengths_Å": {"O105–H109": 0.96}, "stiff_vibrations_per_cm": [3731, 3804], "bonded_neighbours_Å": {"O98": "H102 0.97, Si74 1.63", "O105": "H109 0.96, Si81 1.63", "H109": "O105 0.96"}, "bader_charges_e": {"O98": -1.46, "O105": -1.45, "H109": 0.62}, "gap_eV": {"r²SCAN+rVV10": 6.72, "HSE06-D3(BJ)": 7.77}, "band_edges_from_the_vacuum_eV": {"r²SCAN+rVV10": {"highest_filled": -8.31, "lowest_empty": -1.59}, "HSE06-D3(BJ)": {"highest_filled": -9.17, "lowest_empty": -1.4}}, "dipole_e_Å": -0.08}, {"state": "the arriving gas", "is": "a molecule of MnC₁₄H₁₈", "lengths_Å": {"Mn113–C114": 2.43, "Mn113–C115": 2.34, "Mn113–C118": 2.28, "Mn113–C119": 2.37, "Mn113–C120": 2.45}, "bonded_neighbours_Å": {"Mn113": "9 C at 2.28 to 2.45", "C114": "H121 1.08, C120 1.42, C115 1.42, Mn113 2.43", "C115": "C114 1.42, C118 1.43, C116 1.50, Mn113 2.34", "C118": "H127 1.08, C119 1.42, C115 1.43, Mn113 2.28", "C119": "H128 1.08, C120 1.41, C118 1.42, Mn113 2.37", "C120": "H129 1.08, C119 1.41, C114 1.42, Mn113 2.45"}, "bader_charges_e": {"Mn113": 1.23, "C114": -0.15, "C115": -0.14, "C118": -0.2, "C119": -0.15, "C120": -0.13}, "moments_muB": {"molecule": 5.0, "Mn113": 4.41}, "homo_lumo_gap_eV": {"r²SCAN+rVV10": 1.81, "HSE06-D3(BJ)": 3.27}}, {"state": "the adsorbed complex", "is": "a minimum off the path, the lowest that was found with the gas whole, which may lie at another site", "energy_eV": -1.35, "lengths_Å": {"Mn113–C114": 2.11, "Mn113–C115": 2.17, "Mn113–C118": 2.14, "Mn113–C119": 2.08, "Mn113–C120": 2.06, "Mn113–H103": 2.65, "C136–H110": 2.45}, "bonded_neighbours_Å": {"H103": "O99 0.98", "H110": "O106 0.97", "Mn113": "10 C at 2.06 to 2.17", "C114": "H121 1.08, C115 1.42, C120 1.43, Mn113 2.11", "C115": "C118 1.42, C114 1.42, C116 1.50, Mn113 2.17", "C118": "H127 1.08, C115 1.42, C119 1.43, Mn113 2.14", "C119": "H128 1.08, C118 1.43, C120 1.43, Mn113 2.08", "C120": "H129 1.08, C114 1.43, C119 1.43, Mn113 2.06", "C136": "H145 1.08, C130 1.42, C135 1.43, Mn113 2.09"}, "bader_charges_e": {"H103": 0.61, "H110": 0.62, "Mn113": 0.95, "C114": -0.15, "C115": -0.1, "C118": -0.15, "C119": -0.17, "C120": -0.14, "C136": -0.17, "sum over the atoms from the gas": 0.06}, "moments_muB": {"cell": 1.0, "Mn113": 0.98}, "gap_eV": {"r²SCAN+rVV10": 1.2, "HSE06-D3(BJ)": 3.33}, "dipole_e_Å": 0.42}, {"state": "the path's start", "is": "a minimum", "energy_eV": -0.95, "lengths_Å": {"H109–C114": 2.03, "Mn113–O105": 2.32, "O105–H109": 0.99, "Mn113–O98": 4.75, "Mn113–C114": 2.83, "Mn113–C115": 2.66, "Mn113–C118": 2.26, "Mn113–C119": 2.24, "Mn113–C120": 2.59}}, {"state": "the saddle", "is": "a saddle", "energy_eV": -0.68, "lengths_Å": {"H109–C114": 1.4, "Mn113–O105": 2.12, "O105–H109": 1.26, "Mn113–O98": 4.58, "Mn113–C114": 2.95, "Mn113–C115": 2.77, "Mn113–C118": 2.31, "Mn113–C119": 2.31, "Mn113–C120": 2.74}, "angles_deg": {"O105–H109–C114": 163, "Mn113–C114–H109": 52, "H109–O105–Mn113": 84, "C114–Mn113–O105": 60, "C115–Mn113–O105": 76, "C118–Mn113–O105": 106, "C119–Mn113–O105": 107, "C120–Mn113–O105": 77}, "imaginary_wavenumber_per_cm": 1113, "bonded_neighbours_Å": {"O98": "H102 0.96, Si74 1.63", "O105": "Si81 1.61, Mn113 2.12", "H109": "C114 1.40", "Mn113": "O105 2.12, C135 2.28, C134 2.29, C119 2.31, C118 2.31, C136 2.42, C131 2.46", "C114": "H121 1.08, H109 1.40, C120 1.44, C115 1.44", "C115": "C118 1.40, C114 1.44, C116 1.49", "C118": "H127 1.08, C115 1.40, C119 1.45, Mn113 2.31", "C119": "H128 1.08, C120 1.39, C118 1.45, Mn113 2.31", "C120": "H129 1.08, C119 1.39, C114 1.44"}, "bader_charges_e": {"O98": -1.44, "O105": -1.51, "H109": 0.45, "Mn113": 1.33, "C114": -0.22, "C115": -0.05, "C118": -0.2, "C119": -0.18, "C120": -0.08}, "moments_muB": {"cell": 5.0, "Mn113": 4.41}, "gap_eV": {"r²SCAN+rVV10": 2.31, "HSE06-D3(BJ)": 3.7}, "dipole_e_Å": 0.26}, {"state": "the path's end", "is": "a minimum", "energy_eV": -1.36, "lengths_Å": {"H109–C114": 1.09, "Mn113–O105": 1.94, "O105–H109": 2.55, "Mn113–O98": 4.44, "Mn113–C114": 3.07, "Mn113–C115": 2.79, "Mn113–C118": 2.42, "Mn113–C119": 2.46, "Mn113–C120": 2.82}, "bonded_neighbours_Å": {"O98": "H102 0.96, Si74 1.63", "O105": "Si81 1.59, Mn113 1.94", "H109": "C114 1.09", "Mn113": "O105 1.94, C135 2.35, C136 2.37, C134 2.40, C118 2.42, C130 2.43, C131 2.46, C119 2.46", "C114": "H109 1.09, H121 1.10, C120 1.49, C115 1.50", "C115": "C118 1.36, C116 1.49, C114 1.50", "C118": "H127 1.08, C115 1.36, C119 1.47, Mn113 2.42", "C119": "H128 1.08, C120 1.36, C118 1.47, Mn113 2.46", "C120": "H129 1.08, C119 1.36, C114 1.49"}, "bader_charges_e": {"O98": -1.43, "O105": -1.56, "H109": 0.09, "Mn113": 1.35, "C114": -0.01, "C115": -0.05, "C118": -0.15, "C119": -0.13, "C120": -0.07}, "moments_muB": {"cell": 5.0, "Mn113": 4.4}, "gap_eV": {"r²SCAN+rVV10": 1.72, "HSE06-D3(BJ)": 2.89}, "dipole_e_Å": 0.65}, {"state": "the surface after the step", "is": "a minimum", "lengths_Å": {"Mn113–O105": 1.86, "Mn113–O98": 4.15}, "stiff_vibrations_per_cm": [3867], "bonded_neighbours_Å": {"O98": "H102 0.96, Si74 1.63", "O105": "Si81 1.60, Mn113 1.86", "Mn113": "O105 1.86, C130 2.24, C136 2.26, C135 2.34, C131 2.34, C134 2.38"}, "bader_charges_e": {"O98": -1.43, "O105": -1.53, "Mn113": 1.27}, "moments_muB": {"cell": 5.0, "Mn113": 4.57, "O105": 0.11}, "gap_eV": {"r²SCAN+rVV10": 2.59, "HSE06-D3(BJ)": 3.89}, "band_edges_from_the_vacuum_eV": {"r²SCAN+rVV10": {"highest_filled": -5.1, "lowest_empty": -2.51}, "HSE06-D3(BJ)": {"highest_filled": -5.72, "lowest_empty": -1.83}}, "dipole_e_Å": 0.63}, {"state": "the leaving gas", "is": "a molecule of C₇H₁₀", "lengths_Å": {"H109–C114": 1.1}, "bonded_neighbours_Å": {"H109": "C114 1.10", "C114": "H109 1.10, H121 1.10, C120 1.50, C115 1.50", "C115": "C118 1.35, C116 1.49, C114 1.50", "C118": "H127 1.08, C115 1.35, C119 1.46", "C119": "H128 1.08, C120 1.35, C118 1.46", "C120": "H129 1.08, C119 1.35, C114 1.50"}, "bader_charges_e": {"H109": 0.02, "C114": 0.01, "C115": -0.04, "C118": -0.05, "C119": -0.04, "C120": -0.05}, "homo_lumo_gap_eV": {"r²SCAN+rVV10": 3.97, "HSE06-D3(BJ)": 4.78}}]}, "structures": {"about": "Positions in Å of the reacting groups and the atoms that hold them, with the vacuum along +z. The slab is periodic in its plane, so two bonded atoms may be printed a cell apart. The minima and saddles are r²SCAN+rVV10's.", "the path's start": "Si74 1.20 10.53 12.39; Si81 5.16 12.26 12.77; O98 1.25 11.18 13.87; H102 0.84 10.70 14.60; O105 5.01 11.57 14.25; H109 5.77 11.05 14.59; Mn113 5.06 12.71 16.28; C114 6.84 10.51 16.23; C115 7.54 11.74 16.26; C116 8.66 12.15 15.36; C117 10.01 11.59 15.83; C118 7.03 12.48 17.36; C119 6.04 11.69 18.02; C120 5.91 10.48 17.30; H121 7.05 9.69 15.55; H122 8.72 13.24 15.31; H123 8.47 11.81 14.34; H124 10.81 11.91 15.16; H125 10.23 11.94 16.84; H126 9.98 10.50 15.84; H127 7.42 13.43 17.71; H128 5.53 11.94 18.94; H129 5.25 9.67 17.54; C130 3.69 14.48 17.62; C131 4.36 15.11 16.54; C132 5.27 16.30 16.63; C133 4.55 17.60 16.27; C134 3.95 14.47 15.35; C135 3.00 13.45 15.69; C136 2.86 13.46 17.10; H137 3.81 14.73 18.66; H138 5.68 16.37 17.64; H139 6.12 16.17 15.95; H140 3.70 17.77 16.94; H141 4.16 17.56 15.25; H142 5.22 18.46 16.35; H143 4.24 14.77 14.35; H144 2.53 12.75 15.00; H145 2.23 12.79 17.68", "the saddle": "Si74 1.20 10.53 12.38; Si81 5.16 12.24 12.84; O98 1.24 11.16 13.88; H102 0.92 10.61 14.60; O105 5.04 11.56 14.30; H109 5.95 10.90 14.87; Mn113 4.95 12.62 16.14; C114 6.79 10.34 15.83; C115 7.51 11.56 16.12; C116 8.67 12.09 15.33; C117 9.99 11.47 15.80; C118 6.93 12.15 17.24; C119 5.90 11.26 17.74; C120 5.85 10.15 16.90; H121 7.21 9.53 15.25; H122 8.72 13.17 15.42; H123 8.52 11.86 14.27; H124 10.82 11.86 15.20; H125 10.18 11.72 16.85; H126 9.97 10.39 15.70; H127 7.26 13.06 17.72; H128 5.32 11.40 18.65; H129 5.18 9.31 17.00; C130 3.85 14.32 17.66; C131 4.41 14.99 16.54; C132 5.37 16.14 16.57; C133 4.68 17.48 16.36; C134 3.80 14.46 15.37; C135 2.86 13.45 15.78; C136 2.91 13.37 17.19; H137 4.12 14.49 18.69; H138 5.90 16.14 17.53; H139 6.13 16.01 15.79; H140 3.92 17.65 17.13; H141 4.18 17.51 15.39; H142 5.39 18.30 16.39; H143 4.00 14.78 14.36; H144 2.30 12.80 15.12; H145 2.33 12.70 17.81", "the path's end": "Si74 1.18 10.54 12.37; Si81 5.12 12.18 12.84; O98 1.23 11.15 13.88; H102 1.18 10.52 14.60; O105 5.00 11.42 14.22; H109 6.77 9.81 15.12; Mn113 4.99 12.26 15.97; C114 7.12 10.05 16.14; C115 7.64 11.45 16.27; C116 8.73 12.00 15.42; C117 10.10 11.41 15.77; C118 7.00 12.05 17.31; C119 6.02 11.11 17.89; C120 6.06 9.95 17.18; H121 7.92 9.32 16.32; H122 8.76 13.09 15.53; H123 8.51 11.80 14.37; H124 10.87 11.83 15.13; H125 10.36 11.62 16.81; H126 10.10 10.32 15.62; H127 7.21 13.04 17.69; H128 5.41 11.32 18.75; H129 5.46 9.07 17.36; C130 4.23 13.88 17.61; C131 4.67 14.63 16.50; C132 5.73 15.69 16.49; C133 5.14 17.10 16.59; C134 3.85 14.28 15.40; C135 2.90 13.31 15.83; C136 3.14 13.06 17.21; H137 4.64 13.93 18.61; H138 6.42 15.53 17.33; H139 6.32 15.62 15.57; H140 4.55 17.20 17.50; H141 4.48 17.29 15.73; H142 5.92 17.85 16.59; H143 3.96 14.66 14.40; H144 2.21 12.77 15.20; H145 2.59 12.38 17.84"}, "notes_on_the_results": {"doubts": ["Mn(EtCp)₂ started as a sextet. ", "The path's start lies 0.41 eV above the adsorbed complex. No path up to it was converged, so a higher saddle may lie there. Or a much easier way may start from that complex.", "The total spin changes between the reactants apart and the adsorbed complex. The crossing between the spin states wasn't calculated, and may lie higher or slow the step.", "This path's product lies 0.5 eV above the lowest that was found in r²SCAN+rVV10, so the rise to it is this path's alone, and the step's may be far lower."]}, "run_times": ["search for the step's paths with the learned potential PET-MAD and D3(BJ) (145 atoms): 9,616 s on 16 vCPUs (Intel Xeon).", "first guesses at the step's saddles with the learned potential PET-MAD and D3(BJ) (145 atoms): 543 s on 16 vCPUs (AMD EPYC).", "searches for saddles and their ends with a learned potential, and not DFT, 3 runs (145 atoms): 48 to 291 s each on one shared H100.", "turning groups about their bonds, with no energies: 3 s on 4 vCPUs (AMD EPYC).", "relaxations with a learned potential, and not DFT, 2 runs (128 to 145 atoms): 26 to 51 s each on one shared H100.", "checks of the proposed structures with the learned potential PET-MAD and D3(BJ), 2 runs (145 atoms): 136 to 427 s each on 8 vCPUs (AMD EPYC).", "r²SCAN+rVV10 relaxation in our DFT code, with the learned potential PET-MAD choosing the steps, 15 runs (112 to 145 atoms): 32 to 1,835 s each on 16 vCPUs (AMD EPYC, Intel Xeon).", "r²SCAN+rVV10 single point in our DFT code, with a search for lower electronic states, 17 runs (112 to 145 atoms): 43 to 385 s each on 16 vCPUs (AMD EPYC, Intel Xeon, Intel Xeon 6975P-C).", "r²SCAN+rVV10 relaxation of a molecule in our DFT code, with the learned potential PET-MAD choosing the steps (33 atoms): 905 s on 16 vCPUs (Intel Xeon).", "r²SCAN+rVV10 single point of a molecule in our DFT code, with a search for lower electronic states (33 atoms): 96 s on 16 vCPUs (AMD EPYC 9R45).", "r²SCAN+rVV10 search for saddles and their ends in our DFT code, with the learned potential PET-MAD choosing the steps (145 atoms): 15,302 s on 16 vCPUs (Intel Xeon).", "search for the lowest product with the learned potential PET-MAD and D3(BJ) (145 atoms): 734 s on 16 vCPUs (AMD EPYC).", "r²SCAN+rVV10 relaxation of a molecule in our DFT code, with the learned potential PET-MAD choosing the steps, 2 runs (17 atoms): 40 to 47 s each on 8 vCPUs (AMD EPYC, Intel Xeon).", "r²SCAN+rVV10 single point of a molecule in our DFT code, with a search for lower electronic states, 2 runs (17 atoms): 66 to 75 s each on 8 vCPUs (AMD EPYC, Intel Xeon).", "rev-vdW-DF2 single point in our DFT code, with a search for lower electronic states, 2 runs (112 to 128 atoms): 30 to 97 s each on 16 vCPUs (AMD EPYC).", "RPBE single point in our DFT code, with a search for lower electronic states, 2 runs (112 to 128 atoms): 18 to 134 s each on 16 vCPUs (AMD EPYC, Intel Xeon).", "HSE06-D3(BJ) single point in our DFT code, with a search for lower electronic states (128 atoms): 21 s on one H100.", "ωB97M-V single point in our DFT code, with a search for lower electronic states (128 atoms): 54 s on one H100.", "rev-vdW-DF2 single point of a molecule in our DFT code, with a search for lower electronic states (33 atoms): 52 s on 16 vCPUs (AMD EPYC).", "RPBE single point of a molecule in our DFT code, with a search for lower electronic states (33 atoms): 29 s on 16 vCPUs (AMD EPYC).", "HSE06-D3(BJ) single point of a molecule in our DFT code, with a search for lower electronic states (33 atoms): 26 s on one H100.", "ωB97M-V single point of a molecule in our DFT code, with a search for lower electronic states (33 atoms): 44 s on one H100.", "rev-vdW-DF2 single point of a molecule in our DFT code, with a search for lower electronic states (17 atoms): 33 s on 8 vCPUs (Intel Xeon).", "RPBE single point of a molecule in our DFT code, with a search for lower electronic states (17 atoms): 15 s on 8 vCPUs (AMD EPYC).", "HSE06-D3(BJ) single point of a molecule in our DFT code, with a search for lower electronic states (17 atoms): 46 s on 8 vCPUs (Intel Xeon).", "ωB97M-V single point of a molecule in our DFT code, with a search for lower electronic states (17 atoms): 84 s on 8 vCPUs (AMD EPYC).", "HSE06-D3(BJ) single point in our DFT code, with a search for lower electronic states (112 atoms): 16 s on one H200.", "ωB97M-V single point in our DFT code, with a search for lower electronic states (112 atoms): 26 s on one H200.", "rev-vdW-DF2 single points on 4 structures in our DFT code, with a search for lower electronic states (145 atoms): 393 s on 16 vCPUs (AMD EPYC).", "RPBE single points on 4 structures in our DFT code, with a search for lower electronic states (145 atoms): 299 s on 16 vCPUs (AMD EPYC).", "HSE06-D3(BJ) single points on 4 structures in our DFT code, with a search for lower electronic states (145 atoms): 87 s on one H100.", "ωB97M-V single points on 4 structures in our DFT code, with a search for lower electronic states (145 atoms): 292 s on one H100.", "r²SCAN+rVV10 force constants by finite differences in our DFT code, 6 runs (33 to 145 atoms): 316 to 4,824 s each on 16 vCPUs (AMD EPYC, Intel Xeon).", "r²SCAN+rVV10 force constants by finite differences in our DFT code (17 atoms): 287 s on 8 vCPUs (AMD EPYC)."]}